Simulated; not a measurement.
{"formula": "AlF3", "space_group": "Pm-3m", "property": "refractive index and optical absorption", "method": {"name": "r²SCAN by independent particles, moved to HSE06's gap, without excitons, local fields, phonons or spin–orbit coupling", "program": "dft", "known_error": "In our tests on 54 crystals with direct gaps over 1.2 eV, it missed the refractive index measured below the gap by 3% on average, while Abbe numbers were about a quarter too high, and absorption near the edge was often only half the measured."}, "notes": ["The onsets rest on HSE06's gap, which is too narrow in such halides, and leave out excitons, which lower a real edge and so take back part of that error. In our tests on five, that gap lay from 1.5 eV under the measured edge of absorption to 0.3 above it.", "The remaining notes are on the crystal's structure and ground state.", "A real form can lie above another if it is made at high pressure or temperature. DFT can also misrank two forms, as r²SCAN puts rutile above anatase, and hcp Co above bcc.", "The gap of a halide in r²SCAN is typically 25 to 35% too narrow, by our tests."], "structure": {"cell": {"a": 3.596}, "sites": [["Al", "1a", 0, 0, 0], ["F", "3d", 0.5, 0, 0]], "relaxed_in": "r²SCAN", "starting_structure": "a calculated one from the Materials Project"}, "values": {"refractive_index_at_long_wavelengths": 1.34, "electronic_permittivity": 1.81, "refractive_index_at_589_nm": 1.35, "abbe_number": 150, "onset_of_direct_absorption_at_1_per_μm_eV": 10.95, "onset_above_band_gap_eV": 0.83, "onset_of_direct_absorption_at_10_per_μm_eV": 11.26, "direct_absorption_at_589_nm_per_μm": 0, "efficiency_of_an_ideal_solar_cell_0.5_μm_thick_by_direct_absorption_percent": 0.0}, "measured": ["Measured on AlF3 (R-3c): refractive index 1.376."], "ground_state": {"method": "r²SCAN", "program": "dft", "energy_above_hull_meV_per_atom": 10, "magnetic_order": "none"}, "notes_on_the_results": {"notes": ["Every transition is moved up by 1.43 eV, which makes the least direct gap 10.95 eV, as in HSE06. The band gap in HSE06 is 10.12 eV, and without phonons nothing is absorbed between the two.", "The transition across r²SCAN's least direct gap, at Γ, is allowed: its Kane energy 2|p|²/m is 9.86 eV, as a mean over polarisations. That is summed over the 3 transitions within about 0.03 eV of the lowest.", "Up to 18 eV, the mean ε₂, smoothed, has peaks of 0.76 at 14.6 eV, 1.2 at 16.1 eV and 0.99 at 17.5 eV.", "The remaining notes are on the crystal's structure and ground state.", "The crystal's relaxation began in space group P321 with 12 atoms in the primitive cell, and ended within 0.03 Å of the higher symmetry of space group Pm-3m.", "The crystal lies 10 meV per atom above another structure of this formula, a measured one (COD 1000467) in space group R-3c."]}, "run_times": {"this_property": ["HSE06 single point with band energies (4 atoms, 108 k-points, bands at 1 k-point): 4 s on 16 vCPUs (AMD EPYC).", "r²SCAN single point with independent-particle optics, 2 runs (4 atoms, 500 k-points): 2 s (1 k-point for the optics, 11 empty bands) and 5 s (16 empty bands) on 4 vCPUs (AMD EPYC).", "Together these used 92 vCPU-seconds."]}}